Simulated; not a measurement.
{"formula": "Sr6(BP4O16)(PO4)", "space_group": "I-4c2", "property": "dielectric response", "method": {"name": "r²SCAN perturbation theory, at 0 K", "program": "dft", "known_error": "In our tests against measurements, in r²SCAN, electronic permittivities of main-group and closed-shell compounds were typically 4% too high (65 crystals), and static ones under 20 were 4% off (85, mostly measured at room temperature)."}, "notes": ["The indices and the reflectance, at normal incidence, hold well below the gap and above the vibrations, and the polarisability is by Clausius and Mossotti's relation. A single permittivity is a mean over directions, and the single index and the reflectance follow from the mean electronic permittivity. The principal indices are listed lowest first, and the birefringence is their spread.", "Tensors have x along a and y in the plane of a and b, and a Born tensor is that of the atom at its site's listed position, with a row for each direction of the field. An element's sites are numbered in the structure's order.", "The listed frequencies are harmonic, at Γ and transverse, with each degenerate set given once. Stability away from Γ wasn't calculated.", "The static permittivity is for a cell that keeps its shape, so it leaves out any part from a piezoelectric strain.", "The remaining notes are on the crystal's structure and ground state.", "The gap in r²SCAN is typically 20 to 30% too narrow, by our tests."], "structure": {"cell": {"a": 9.775, "c": 19.066}, "sites": [["Sr", "8e", 0.2209, 0.2209, 0.25], ["Sr", "16i", 0.0067, 0.3002, 0.0852], ["B", "4b", 0, 0, 0], ["P", "4c", 0, 0.5, 0.25], ["P", "16i", 0.0231, 0.2051, 0.9014], ["O", "16i", 0.0113, 0.3352, 0.4436], ["O", "16i", 0.0295, 0.3705, 0.7059], ["O", "16i", 0.0783, 0.0987, 0.9594], ["O", "16i", 0.0975, 0.1427, 0.3637], ["O", "16i", 0.1495, 0.2285, 0.8571]], "relaxed_in": "r²SCAN", "starting_structure": "a measured one from the Crystallography Open Database"}, "values": {"static_permittivity": 10.6, "electronic_permittivity": 2.6, "ionic_permittivity": 7.97, "refractive_index": 1.61, "principal_refractive_indices": [1.611, 1.611, 1.612], "birefringence": 0.001, "reflectance_below_the_gap": 0.055, "electronic_polarisability_Å3_per_formula_unit": 37.8, "static_permittivity_tensor": [[12.3, 0, 0], [0, 12.3, 0], [0, 0, 7.01]], "electronic_permittivity_tensor": [[2.6, 0, 0], [0, 2.6, 0], [0, 0, 2.6]], "born_charges_e": [{"site": "Sr1", "mean": 2.55, "tensor": [[2.32, -0.32, 0], [-0.32, 2.32, 0], [0.03, -0.03, 3.02]]}, {"site": "Sr2", "mean": 2.49, "tensor": [[2.38, 0.01, 0.15], [0.05, 2.66, 0.19], [0.03, 0.18, 2.42]]}, {"site": "B", "mean": 2.49, "tensor": [[2.43, -0.39, 0], [0.39, 2.43, 0], [0, 0, 2.62]]}, {"site": "P1", "mean": 3.29, "tensor": [[3.27, -0.09, 0], [0.09, 3.27, 0], [0, 0, 3.33]]}, {"site": "P2", "mean": 3.32, "tensor": [[3.34, 0.24, -0.05], [-0.05, 3.53, -0.13], [-0.02, -0.12, 3.1]]}, {"site": "O1", "mean": -1.71, "tensor": [[-1.43, -0.16, -0.12], [-0.23, -2.12, -0.39], [-0.09, -0.26, -1.57]]}, {"site": "O2", "mean": -1.76, "tensor": [[-1.43, 0.1, 0.04], [0.19, -1.9, -0.61], [0.04, -0.65, -1.94]]}, {"site": "O3", "mean": -1.78, "tensor": [[-1.43, 0.1, 0.08], [0.05, -2.04, 0.85], [0.09, 0.8, -1.88]]}, {"site": "O4", "mean": -1.62, "tensor": [[-2.02, 0.46, 0.47], [0.35, -1.37, 0.06], [0.47, -0.03, -1.49]]}, {"site": "O5", "mean": -1.66, "tensor": [[-1.95, -0.12, 0.58], [-0.1, -1.38, 0.17], [0.66, 0.17, -1.64]]}], "infrared_active_frequencies_cm-1": [41, 49, 68, 76, 78, 84, 95, 98, 105, 110, 116, 120, 125, 129, 130, 141, 142, 149, 150, 158, 172, 177, 184, 193, 197, 203, 208, 214, 220, 226, 244, 301, 312, 313, 314, 395, 398, 426, 437, 441, 452, 487, 514, 528, 530, 541, 544, 551, 583, 585, 589, 608, 617, 667, 838, 897, 899, 932, 936, 941, 1005, 1028, 1030, 1054, 1062, 1064, 1094, 1103, 1112, 1147, 1150, 1205], "permittivity_that_each_adds": [2.27, 0.03, 0.69, 0.07, 0.01, 0.01, 0.23, 0.1, 0.24, 0.07, 0.02, 0.01, 0.21, 0.87, 0.08, 0.08, 0.17, 0.1, 0.14, 0.05, 0.1, 0.03, 0.49, 0.05, 0.27, 0.24, 0.08, 0.04, 0.0, 0.11, 0.26, 0.0, 0.01, 0.0, 0.0, 0.0, 0.0, 0.0, 0.02, 0.01, 0.03, 0.0, 0.06, 0.01, 0.03, 0.0, 0.0, 0.0, 0.06, 0.06, 0.0, 0.07, 0.0, 0.0, 0.01, 0.0, 0.0, 0.04, 0.1, 0.01, 0.05, 0.0, 0.07, 0.01, 0.02, 0.01, 0.03, 0.01, 0.0, 0.0, 0.1, 0.01], "other_optical_frequencies_cm-1": [59, 79, 79, 87, 95, 96, 108, 110, 111, 124, 132, 135, 137, 148, 150, 150, 152, 171, 177, 185, 188, 190, 195, 197, 204, 233, 235, 250, 264, 269, 298, 324, 329, 333, 398, 403, 427, 428, 438, 444, 489, 491, 496, 516, 542, 554, 564, 580, 582, 588, 670, 671, 674, 841, 938, 942, 943, 989, 996, 998, 1061, 1069, 1069, 1092, 1127, 1136, 1145, 1175, 1196], "highest_polar_longitudinal_frequency_cm-1": 1219}, "ground_state": {"method": "r²SCAN", "program": "dft", "energy_above_hull_meV_per_atom": 7, "magnetic_order": "none"}, "notes_on_the_results": {"notes": ["Of the 7.97 that the ions add to the mean permittivity, 2.27 comes from the vibration at 41 cm⁻¹ (kinetic energy 46% Sr and 44% O), 0.87 from that at 129 cm⁻¹ (66% O, 19% Sr and 15% P) and 0.69 from that at 68 cm⁻¹ (48% O and 44% Sr). The polar vibrations' mean frequency, weighted by what each adds and taken over inverse squares, is 68 cm⁻¹.", "The lowest optical vibration's kinetic energy is 46% Sr and 44% O, and the highest one's 55% O and 43% P."]}, "run_times": {"this_property": ["r²SCAN DFPT Γ-point phonons, permittivity and Born charges with their ground state (64 atoms, 16 k-points, further k-points of its own for the field's response): 4.5 min on 16 vCPUs (AMD EPYC)."]}}